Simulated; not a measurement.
{"formula": "TlMgAuSe2", "space_group": "P2/c", "property": "refractive index and optical absorption", "method": {"name": "r²SCAN+rVV10 by independent particles, moved to HSE06's gap, without excitons, local fields, phonons or spin–orbit coupling", "program": "dft", "known_error": "In our tests on 54 crystals with direct gaps over 1.2 eV, it missed the refractive index measured below the gap by 3% on average, while Abbe numbers were about a quarter too high, and absorption near the edge was often only half the measured."}, "notes": ["If p, d or f levels of Tl and Au form a band edge, spin–orbit coupling mixes them, which can brighten a weak or forbidden transition, though not one that parity forbids, and can shrink the spread between polarisations.", "The onsets share the error of HSE06's gap. In our tests on 150 semiconductors to which it gave 1 to 4 eV, HSE06 missed the measured gap by 0.3 eV on average, and was up to about 1 eV too narrow in ionic ones.", "Coordinates of k are in the reciprocal axes of the conventional cell.", "The remaining notes are on the crystal's structure and ground state.", "The gap in r²SCAN+rVV10 is typically 20 to 30% too narrow, by our tests.", "With spin–orbit coupling a gap in r²SCAN+rVV10 is usually too narrow, so it needn't be nearer the real one than the gap without."], "caution": "Some of these results are doubtful; see the notes after them.", "structure": {"cell": {"a": 7.209, "b": 5.628, "c": 6.808, "beta": 106.64}, "sites": [["Tl", "2e", 0, 0.3235, 0.25], ["Mg", "2f", 0.5, 0.9901, 0.25], ["Au", "2b", 0.5, 0.5, 0], ["Se", "4g", 0.2562, 0.1882, 0.9313]], "relaxed_in": "r²SCAN+rVV10", "starting_structure": "a calculated one from the Alexandria database"}, "values": {"refractive_index_at_long_wavelengths": 2.7, "electronic_permittivity": 7.29, "refractive_index_at_589_nm": 3.0, "refractive_index_at_589_nm_by_polarisation": {"at 35° from c": 2.84, "at 19° from a": 3.07, "along b": 3.1}, "birefringence_at_long_wavelengths": 0.227, "birefringence_at_589_nm": 0.256, "abbe_number": null, "onset_of_direct_absorption_at_1_per_μm_eV": 2.24, "onset_above_band_gap_eV": 0.43, "onset_of_direct_absorption_at_10_per_μm_eV": 2.99, "direct_absorption_at_589_nm_per_μm": 0, "efficiency_of_an_ideal_solar_cell_0.5_μm_thick_by_direct_absorption_percent": 12.1}, "ground_state": {"method": "r²SCAN+rVV10", "program": "dft", "energy_above_hull_meV_per_atom": 71, "magnetic_order": "none"}, "notes_on_the_results": {"notes": ["Every transition is moved up by 0.45 eV, which makes the least direct gap 2.19 eV, as in HSE06. The band gap in HSE06 is 1.81 eV, and without phonons nothing is absorbed between the two.", "The transition across r²SCAN+rVV10's least direct gap, at a point near k = (0.08, 0, 0), is weak: its Kane energy 2|p|²/m is 1.00 eV, as a mean over polarisations. The first transition at that point whose mean Kane energy is 1 eV or more lies 0.41 eV higher.", "Some polarisation reaches 1 per μm at 2.19 eV, and at 2.87 eV all of them do, a spread of 0.67 eV. The first polarisation lies at 7° from c and the last at 39° from a, 75° apart.", "Up to 9 eV, the mean ε₂, smoothed by 0.1 eV, has a peak of 13 at 4.5 eV.", "The mean index rises by 0.2903 from 656 to 486 nm, for an Abbe number of 6.9, which doesn't count, since the crystal absorbs at or near those wavelengths.", "Sunlight (AM1.5G) offers 19.4 mA/cm² above the band gap of 1.81 eV, of which a film 500 nm thick on a mirror, with no reflection at its front, absorbs 8.8 by direct transitions. With only the radiative loss of a perfect absorber with that gap, a film's efficiency would be 12.1%. With so indirect a gap a real film also absorbs with a phonon's help, as silicon does, and could be far more efficient.", "Spin–orbit coupling, which is left out, narrows the least direct gap by 0.16 eV, and may move the onsets by as much. The absorption at 589 nm could then be much stronger."]}, "run_times": {"this_property": ["HSE06 single point with band energies (10 atoms, 75 k-points, bands at 9 k-points): 16 s on 16 vCPUs (AMD EPYC).", "r²SCAN+rVV10 single point with independent-particle optics (10 atoms, 60 k-points, 30-point k-mesh for the optics, 122 bands, k·p interpolation between the k-points): 68 s on 4 vCPUs (Intel Xeon).", "r²SCAN+rVV10 single point with independent-particle optics (10 atoms, 60 k-points, 1 k-point for the optics, 19 empty bands): 51 s on 4 vCPUs (Intel Xeon).", "Together these used 12 vCPU-minutes."]}}